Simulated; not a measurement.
{"formula": "LaRhAl4", "space_group": "Pmma", "property": "plasma frequency and Fermi velocity", "method": {"name": "r²SCAN", "program": "The DFT code and BoltzTraP2 26.3.1", "known_error": "In our tests on 28 metals, its plasma frequencies missed the measured ones by 13% in the median and were mostly too high, most of all in the magnets Fe and FeSn, at 1.7 and 2.6 times the measured."}, "notes": ["BoltzTraP2 interpolated the bands from 396 irreducible k-points. The sums over the Fermi surface are at 300 K, without spin–orbit coupling. The plasma frequency is Drude's, unscreened. All electrons are taken to have one mean free path λ, which isn't calculated. Correlations that make electrons heavier are left out."], "values": {"plasma_frequency_eV": 2.15, "rms_fermi_velocity_1e5_m_per_s": 3.94, "resistivity_times_mean_free_path_1e-16_ohm_m2": 47.3, "lowest_plasma_frequency_eV": 2.03, "highest_plasma_frequency_eV": 2.28, "resistivity_times_mean_free_path_along_best_axis_1e-16_ohm_m2": 45.2, "resistivity_times_mean_free_path_along_worst_axis_1e-16_ohm_m2": 51.9}, "structure": {"cell": {"a": 7.777, "b": 4.168, "c": 7.077}, "sites": [["La", "2e", 0.25, 0, 0.3804], ["Rh", "2e", 0.25, 0, 0.8117], ["Al", "2a", 0, 0, 0], ["Al", "2f", 0.25, 0.5, 0.0444], ["Al", "4j", 0.0663, 0.5, 0.7058]], "relaxed_in": "r²SCAN", "starting_structure": "a calculated one from the Open Quantum Materials Database"}, "ground_state": {"method": "r²SCAN", "program": "dft", "energy_above_hull_meV_per_atom": 22, "magnetic_order": "none"}, "notes_on_the_results": {"notes": ["The plasma frequency is 2.28 eV along c, 2.14 along b and 2.03 along a, with a root mean square of 2.15. On their own k-mesh, these sums have 0.22 states per eV and atom at the Fermi level.", "The resistivity times λ is 45.2 × 10⁻¹⁶ Ω m² along b, 45.3 along c and 51.9 along a, with a harmonic mean of 47.3."]}, "run_times": {"this_property": ["r²SCAN single point with band energies, 5 runs (12 atoms, 224 k-points): from 10 s (bands at 69 k-points) to 18 s (bands at 320 k-points) on 16 vCPUs (AMD EPYC), summing to 66 s.", "BoltzTraP2, band interpolation and Boltzmann transport, 3 runs (12 atoms): from 4 s (7 bands, 396 irreducible k-points) to 5 s (8 bands, 168 irreducible k-points) on 4 vCPUs (AMD EPYC), summing to 14 s.", "Together these used 19 vCPU-minutes."]}}